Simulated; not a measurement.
{"material": "amorphous Ga₁₉Si₁₁Te₅₁Se₁₉", "family": "selector and phase-change alloys", "design": {"base": "Te", "second": "Se", "second_percent": 19, "third": "Si", "third_percent": 11, "fourth": "Ga", "fourth_percent": 19}, "nominal_atomic_percent": {"Ga": 19.0, "Se": 19.0, "Si": 11.0, "Te": 51.0}, "method": "One cell of this glass, which learned potentials quenched from the melt and DFT then relaxed. One cell's values scatter about the glass's. The melts were cooled under a load, which was chosen to bring six trial glasses near their measured densities. So fast a quench leaves more disorder than a real glass has, and the composition may really crystallise or unmix. VASP then calculated the cells in r²SCAN+rVV10 at one k-point, without spin. A learned potential proposes how the ions follow a strain or a field, and directions in which it slides are pinned. That can leave one cell's modulus a fifth too high. The moduli are Voigt's averages, an upper bound. Neighbours are counted within 0.4 Å of the sum of their covalent radii but not across four-membered rings, and their means are over the atoms. The mean bond length averages each kind of bond's median. The formation energy is from the elements' crystals and molecules, with no correction. The electrons' responses are plain r²SCAN's. The spectrum is of independent electrons on a finer mesh, with the empty bands raised by HSE06's shift. Tauc's line is fitted where α is 100,000 to 400,000 per cm. The index is at 1550 nm, from that spectrum alone. The index leaves out the defects' absorption, below the Tauc gap or under 0.25 eV in r²SCAN. A nearly gapless cell's index can be a fifth from the others'.", "check_against_measurements": {"summary": "Against measurements on chalcogenide films and glasses, this method's mean error, and its root-mean-square error in a change, were: density 3% low and 4% (32 cases, and 1 with no value); Young's modulus 14% low and 20% (32 cases); index 7% high and 11% (18 cases); dielectric constant κ 4% high and 24% (8 cases, and 2 with no value); Tauc gap 22% low and 29% (27 cases). Over amorphous materials of all sorts, they were 1% high and 2% for 50 bond lengths, and 1% high and 13% for 53 coordination numbers. Between like materials the Tauc gap did no better than predicting no change. There were too few cases to judge dielectric constant κ. No formation energy or thermal conductivity was compared.", "properties": {"density": {"bar": "met", "least_change_taken_as_resolved": "10%"}, "Young's modulus": {"bar": "missed, with an error in a change of 20%, against a bar of 13% and 44% for predicting no change", "least_change_taken_as_resolved": "22%"}, "refractive index": {"bar": "missed, with an error in a change of 11%, against a bar of 3.5% and 22% for predicting no change", "least_change_taken_as_resolved": "13%"}, "mean bond length": {"bar": "missed, with an error in a change of 2.7% among films, against a bar of 2% and 22% for predicting no change", "least_change_taken_as_resolved": "4%"}, "mean coordination number": {"bar": "missed, with an error in a change of 13% (15% among films), against a bar of 10% and 69% for predicting no change", "least_change_taken_as_resolved": "17%"}}, "failed": {"Tauc gap, between like materials": "an error in a change of 29%, against a bar of 9% and 24% for predicting no change"}}, "atoms_in_the_cell": {"Ga": 20, "Se": 19, "Si": 11, "Te": 52}, "density_g_per_cm3": 4.846, "youngs_modulus_gpa": 21.834, "mean_coordination": 2.863, "mean_bond_length_angstrom": 2.576, "formation_energy_ev_per_atom": -0.214, "bulk_modulus_gpa": 15.839, "shear_modulus_gpa": 8.595, "failures": [], "structure_from_the_learned_potential": {"cubic_cell_side_angstrom": 14.952, "positions_angstrom": {"Ga": [[11.168, 10.48, 0.772], [3.561, 9.249, 11.824], [6.088, 1.808, 6.881], [2.19, 4.423, 1.819], [5.011, 0.016, 9.903], [8.716, 1.271, 9.032], [3.765, 4.766, 6.296], [9.363, 7.319, 13.55], [0.442, 4.076, 4.678], [2.159, 11.305, 0.481], [13.579, 0.695, 4.955], [7.82, 4.874, 1.47], [2.935, 8.134, 0.885], [7.845, 0.14, 12.315], [5.43, 1.956, 0.477], [10.491, 11.685, 6.335], [10.085, 11.075, 11.821], [9.742, 6.082, 4.746], [6.267, 4.851, 4.296], [13.054, 2.8, 1.942]], "Se": [[7.076, 2.989, 8.686], [5.632, 5.594, 2.141], [1.304, 12.906, 13.89], [12.928, 6.724, 0.15], [9.219, 6.942, 1.055], [7.209, 6.799, 9.858], [4.892, 2.955, 5.105], [1.999, 7.608, 7.581], [11.876, 9.131, 2.605], [14.723, 6.126, 9.823], [2.416, 4.031, 8.097], [3.796, 9.831, 14.204], [8.758, 10.132, 10.088], [14.681, 4.591, 2.407], [11.2, 3.368, 0.476], [14.076, 5.193, 6.384], [5.26, 10.246, 10.45], [11.874, 5.857, 3.687], [8.478, 8.098, 4.331]], "Si": [[12.155, 4.83, 14.023], [14.332, 11.789, 13.468], [2.054, 14.545, 9.049], [1.587, 7.512, 9.845], [8.407, 13.034, 0.298], [11.45, 7.072, 1.859], [8.789, 8.799, 6.471], [0.799, 5.628, 7.821], [7.829, 6.971, 7.659], [3.016, 10.467, 3.883], [7.029, 8.886, 10.893]], "Te": [[12.188, 3.068, 8.862], [0.624, 9.726, 4.151], [14.761, 9.3, 12.973], [12.92, 12.359, 0.52], [9.742, 5.422, 7.273], [5.45, 14.941, 13.457], [0.56, 9.336, 1.367], [11.757, 2.201, 4.078], [9.852, 13.44, 13.157], [6.5, 0.752, 2.497], [6.051, 12.559, 14.716], [14.502, 0.795, 1.143], [11.132, 9.273, 13.382], [1.248, 10.815, 7.39], [10.603, 5.517, 12.148], [1.181, 9.989, 10.589], [8.952, 0.298, 1.399], [1.137, 1.551, 4.869], [12.162, 11.213, 10.095], [11.047, 13.375, 8.265], [3.144, 12.572, 2.51], [11.202, 9.251, 7.004], [7.539, 14.849, 5.764], [6.319, 11.588, 4.42], [6.795, 3.859, 14.193], [0.835, 1.525, 10.152], [14.095, 1.568, 7.451], [4.775, 2.4, 11.02], [2.43, 5.764, 4.24], [3.382, 6.698, 11.335], [13.588, 13.097, 4.6], [8.793, 2.573, 12.499], [2.434, 1.787, 12.403], [0.257, 13.399, 7.68], [10.865, 1.36, 10.601], [13.908, 1.263, 13.473], [7.46, 14.04, 9.907], [3.268, 13.203, 10.739], [8.732, 10.938, 1.563], [7.783, 11.172, 6.721], [2.971, 1.961, 1.364], [4.513, 8.682, 2.874], [4.072, 0.024, 7.425], [14.359, 3.934, 13.088], [13.742, 13.076, 11.365], [5.699, 6.667, 6.168], [3.943, 11.112, 6.126], [6.939, 8.164, 13.279], [10.926, 12.723, 3.998], [2.616, 5.87, 14.7], [9.94, 0.752, 6.769], [8.617, 3.866, 3.781]]}}, "structure_relaxed_by_dft": {"cubic_cell_side_angstrom": 14.995, "positions_angstrom": {"Ga": [[11.247, 10.597, 0.967], [3.604, 9.185, 11.953], [6.097, 1.797, 6.855], [2.2, 4.472, 1.851], [5.079, 14.989, 9.909], [8.745, 1.297, 9.054], [3.828, 4.837, 6.349], [9.463, 7.29, 13.619], [0.495, 4.081, 4.718], [2.055, 11.223, 0.446], [13.684, 0.592, 4.905], [7.843, 4.864, 1.484], [2.955, 8.06, 0.883], [7.858, 0.178, 12.374], [5.409, 1.872, 0.44], [10.508, 11.742, 6.385], [10.106, 11.178, 11.859], [9.776, 6.113, 4.796], [6.312, 4.864, 4.32], [13.175, 2.951, 1.916]], "Se": [[7.03, 2.967, 8.699], [5.656, 5.569, 2.16], [1.27, 12.666, 13.704], [12.975, 6.739, 0.186], [9.277, 6.934, 1.082], [7.227, 6.803, 9.922], [4.891, 3.003, 5.13], [1.827, 7.729, 7.559], [11.93, 9.108, 2.696], [14.762, 6.186, 9.889], [2.463, 4.16, 8.167], [3.822, 9.787, 14.306], [8.843, 10.058, 10.177], [14.739, 4.708, 2.475], [11.299, 3.368, 0.441], [14.11, 5.042, 6.48], [5.306, 10.26, 10.61], [11.918, 5.849, 3.758], [8.529, 8.152, 4.391]], "Si": [[12.235, 4.867, 14.05], [14.183, 11.844, 13.41], [2.099, 14.672, 9.038], [1.582, 7.61, 9.868], [8.398, 13.083, 0.336], [11.501, 7.057, 1.909], [8.816, 8.821, 6.548], [0.771, 5.676, 7.88], [7.862, 6.997, 7.733], [2.99, 10.459, 3.792], [7.069, 8.884, 10.974]], "Te": [[12.273, 3.069, 8.897], [0.596, 9.715, 4.101], [14.106, 9.4, 12.572], [13.077, 12.407, 0.615], [9.752, 5.412, 7.326], [5.428, 14.931, 13.471], [0.551, 9.212, 1.336], [11.769, 1.769, 3.727], [9.858, 13.511, 13.239], [6.443, 0.766, 2.588], [6.063, 12.546, 14.751], [14.798, 0.965, 1.132], [11.134, 9.427, 13.587], [1.2, 10.954, 7.211], [10.762, 5.61, 12.143], [1.323, 10.024, 10.77], [8.833, 0.384, 1.336], [1.152, 1.524, 4.752], [12.116, 11.407, 10.066], [11.098, 13.517, 8.243], [3.02, 12.586, 2.439], [11.225, 9.309, 7.095], [7.641, 14.917, 5.77], [6.35, 11.578, 4.466], [6.796, 3.817, 14.26], [0.966, 1.672, 10.131], [14.139, 1.474, 7.436], [4.804, 2.395, 11.003], [2.451, 5.786, 4.278], [3.451, 6.688, 11.231], [13.633, 13.011, 4.734], [8.774, 2.624, 12.508], [2.478, 1.847, 12.458], [0.176, 13.508, 7.794], [10.923, 1.408, 10.618], [13.98, 1.258, 13.525], [7.544, 14.082, 9.957], [3.275, 13.264, 10.702], [8.778, 11.052, 1.703], [7.797, 11.2, 6.787], [2.925, 1.918, 1.499], [4.513, 8.659, 2.896], [4.162, 14.943, 7.407], [14.401, 3.936, 13.076], [13.611, 13.313, 11.408], [5.75, 6.707, 6.203], [3.919, 11.051, 6.075], [7.074, 8.228, 13.386], [10.997, 12.706, 4.017], [2.665, 5.801, 14.705], [10.0, 0.967, 6.719], [8.674, 3.882, 3.798]]}}, "run_times": ["melt and quench on a learned NEP in LAMMPS, and an anneal on PET-MAD-S 1.6, 6 runs (98 to 102 atoms): 659 to 823 s each on 4 vCPUs (AMD EPYC, Intel Xeon).", "r²SCAN+rVV10 relaxation in VASP, 6 runs (98 to 102 atoms): 551 to 2,084 s each on 16 vCPUs (AMD EPYC, Intel Xeon).", "r²SCAN response to a field in VASP, with no result, 3 runs: 77 to 629 s each on 16 vCPUs (AMD EPYC, Intel Xeon).", "r²SCAN+rVV10 elastic constants in VASP, 6 runs (98 to 102 atoms): 694 to 1,515 s each on 16 vCPUs (AMD EPYC, Intel Xeon).", "HSE06 levels in VASP, 4 runs (98 to 102 atoms): 126 to 360 s each on 16 vCPUs (AMD EPYC, Intel Xeon).", "r²SCAN optical spectrum in VASP, 4 runs (98 to 102 atoms): 548 to 1,091 s each on 16 vCPUs (AMD EPYC, Intel Xeon).", "r²SCAN response to a field in VASP (102 atoms): 2,281 s on 16 vCPUs (AMD EPYC).", "r²SCAN+rVV10 force constants in VASP (102 atoms): 564 s on 16 vCPUs (Intel Xeon)."]}